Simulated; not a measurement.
{"material": "amorphous Hf₅₄Sr₄₆ oxide", "nominal_atomic_percent": {"Hf": 21.26, "O": 60.63, "Sr": 18.11}, "how_its_cells_were_made": "The learned potential PET-MAD-S 1.6 cooled 6 melts of about 99 atoms (starting temperature 4300 to 4500 K) at 94 to 99 K/ps, with its pressure corrected to DFT's, to 45% of their starting temperature, and then to 300 K in a few ps. VASP, in r²SCAN+rVV10 without spin, then relaxed each glass's atoms and volume at 0 K. Springs kept the hot anions from pairing. So fast a quench leaves more disorder than a real glass has, and the composition may really crystallise or unmix.", "cell": "Number 1 of 6. One cell's values scatter about the glass's.", "atoms_in_the_cell": {"Hf": 21, "O": 60, "Sr": 18}, "structure": {"method": "A learned potential's quench, last relaxed in r²SCAN+rVV10 by our DFT code.", "cubic_cell_side_angstrom": 11.464, "positions_angstrom": {"Hf": [[1.07, 11.25, 6.27], [9.96, 11.1, 4.78], [2.37, 8.31, 8.27], [3.91, 0.2, 3.65], [9.52, 10.9, 8.57], [7.02, 10.61, 3.63], [10.56, 11.22, 0.07], [3.67, 6.11, 11.06], [3.78, 2.76, 10.83], [5.9, 8.13, 1.27], [4.16, 8.52, 4.95], [4.25, 3.77, 2.47], [5.1, 8.77, 9.94], [8.49, 5.26, 6.55], [6.41, 6.37, 3.89], [0.39, 7.83, 0.05], [9.35, 1.75, 2.31], [2.47, 5.42, 5.56], [6.72, 2.25, 8.4], [9.42, 2.73, 10.45], [1.0, 1.69, 9.55]], "O": [[4.55, 4.55, 10.13], [11.19, 11.46, 9.49], [0.12, 0.92, 4.72], [1.13, 9.65, 7.41], [1.78, 6.61, 7.17], [5.1, 7.72, 3.09], [9.35, 9.11, 7.81], [7.38, 6.72, 2.09], [6.27, 7.26, 10.9], [2.9, 0.13, 5.52], [5.85, 4.55, 3.61], [10.31, 5.5, 7.15], [10.25, 11.14, 2.23], [3.88, 8.0, 0.45], [5.23, 2.75, 0.88], [2.75, 4.78, 3.53], [7.55, 3.23, 10.04], [10.17, 0.14, 6.7], [5.58, 7.14, 5.56], [1.38, 1.3, 7.57], [1.96, 3.49, 9.88], [0.4, 7.75, 2.11], [3.89, 7.14, 9.28], [5.53, 9.9, 0.08], [9.67, 4.25, 0.09], [8.95, 3.75, 5.2], [7.1, 3.89, 7.27], [3.38, 9.68, 3.44], [11.43, 9.77, 4.97], [7.96, 3.06, 2.34], [0.82, 7.72, 9.51], [11.33, 1.7, 11.35], [5.74, 1.52, 6.79], [0.61, 9.87, 0.33], [5.7, 0.32, 2.69], [3.41, 9.74, 9.43], [9.15, 10.24, 10.52], [1.71, 6.13, 0.07], [4.01, 4.68, 6.37], [8.23, 0.98, 8.68], [3.75, 8.87, 6.84], [4.08, 2.28, 3.95], [7.64, 6.6, 7.78], [7.24, 9.47, 2.05], [8.36, 0.75, 3.93], [5.67, 10.16, 5.01], [5.19, 1.7, 9.61], [2.76, 3.27, 1.15], [2.67, 1.06, 10.47], [9.99, 7.46, 0.08], [8.23, 6.44, 4.85], [10.8, 2.97, 8.99], [4.58, 5.54, 1.32], [2.6, 7.31, 4.74], [1.34, 3.81, 5.77], [10.8, 3.03, 2.61], [2.5, 0.48, 2.38], [8.91, 1.22, 0.39], [8.59, 9.6, 4.56], [6.31, 9.44, 8.6]], "Sr": [[0.6, 5.27, 8.8], [7.32, 8.62, 6.52], [1.48, 2.51, 3.53], [10.77, 2.77, 6.49], [3.03, 10.58, 0.27], [6.88, 4.64, 0.43], [5.4, 5.71, 7.93], [6.77, 2.62, 4.79], [3.41, 2.44, 6.52], [2.69, 6.95, 2.45], [9.36, 8.31, 2.33], [1.03, 10.03, 2.86], [6.5, 0.7, 0.24], [9.31, 4.85, 3.11], [8.47, 7.84, 9.74], [4.64, 10.99, 7.57], [11.06, 7.9, 6.55], [0.58, 4.0, 0.65]]}}, "density": {"method": "The volume that VASP's r²SCAN+rVV10 gave after the learned potential's quench.", "known_error": "It was 4% from the measured density (root mean square) in 45 oxide glasses and dense films.", "g_per_cm3": 6.93}, "thermal_conductivity": {"method": "Calculated by the harmonic theory of Allen and Feldman, in r²SCAN+rVV10 without spin, by our plane-wave PAW DFT code. That relaxed the cell's atoms again at its volume, to 0.003 eV/Å, and found its force constants by perturbation theory, at 500 eV and Γ. They were interpolated to 4×4×4 wavevectors, with the long-ranged forces of the Born charges. A mode's diffusivity sums its couplings to the others by the heat flux, and we gave that sum's delta function a Gaussian's standard deviation of 0.93 meV, which is four spacings of the lower half of the modes. The modes have Bose–Einstein statistics, and the structure is frozen at every temperature. Anharmonicity, the long free paths of sound waves, any electrons' heat and a film's interfaces are left out.", "known_error": "It usually reads low, and it failed its check on films. For about 55 bulk oxide glasses at room temperature, it gave a median 0.8 of the measured value, and 0.65 to 1.1 for eight in ten. About a quarter of those were measured as diffusivities, which we multiplied by our own heat capacities. For 19 oxide and nitride films the median was 0.8 too, but that range was 0.5 to 1.6, and it predicted the changes between one laboratory's films no better than assuming none. In–Zn and In–Ga–Zn oxides read 0.45 to 0.75, and no oxide of Hf or Zr could be checked. Other temperatures are nearly unchecked, and the cold values can be much lower still, as Si₃N₄'s was at 100 K.", "at_300_k_w_per_m_k": 0.66, "along_x_y_and_z_at_300_k_w_per_m_k": [0.646, 0.632, 0.701], "by_temperature_w_per_m_k": {"100 K": 0.38, "150 K": 0.491, "200 K": 0.569, "250 K": 0.623, "300 K": 0.66, "400 K": 0.704, "500 K": 0.728, "600 K": 0.743}}, "dielectric_response": {"method": "Perturbation theory in r²SCAN+rVV10 by our DFT code, on a shifted 2×2×2 mesh, with the ions' part from the harmonic modes at Γ. One soft mode can dominate that part in a cell.", "known_error": "These weren't themselves checked against measurements. In 356 oxide cells both constants were a median 2% above those of a method in VASP, whose static constant erred by about 25% against measured oxides. That one was 1.6 to 1.8 times too high for five of nine films with much La or Zr, and only 0.4 to 0.6 of the four highest measured constants, those of Nb₂O₅, SrTa₂O₆, LaLuO₃ and a bismuth borate.", "electronic_dielectric_constant": 3.63, "static_dielectric_constant": 14.8, "mean_born_charges_e": {"Hf": 4.45, "O": -2.31, "Sr": 2.52}}, "run_times": ["r²SCAN+rVV10 relaxation, perturbation theory with a field and Allen–Feldman sums in our DFT code (99 atoms): 1,223 s on 16 vCPUs (AMD EPYC)."]}